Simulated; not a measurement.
{"formula": "Ba4ZnIr3O12", "space_group": "R-3m", "property": "relaxed structure and formation energy", "method": {"name": "r²SCAN", "program": "Our DFT code, and our DFT code for spin–orbit coupling, in r²SCAN's locally collinear form", "known_error": "On oxides and halides in our tests, it missed measured formation enthalpies by 0.07 eV per atom and volumes by 1% on average. Its competing phases and elements may have used any of our builds. Put on one zero, their energies agreed within 0.13 meV per atom in nine of ten, but about one magnetic run in fifty ended in another state."}, "notes": ["A learned potential took the relaxation's first steps, and DFT finished it. No distortion of lower symmetry was looked for, except any that an order of spins or orbitals brings, so the crystal may be unstable against one.", "The hull is built from a list of measured and predicted phases of these elements, in the same method. Most of those were relaxed by a learned potential and then loosely by DFT, which in a few left the potential's cell as it was.", "In our tests the cohesive energies of 22 transition metals missed by 0.4 eV per atom on average, and a compound carries its elements' errors in proportion.", "The states at the Fermi level are averaged over about 0.1 eV.", "A label such as Ba1 counts that element's sites, in the structure's order.", "The formation energy is relative to bcc Ba, hcp Zn, fcc Ir and O₂ molecules.", "Our list of phases has no other structure of this formula, so none was compared.", "Without a U, r²SCAN can turn an insulating oxide or halide with moments into a metal.", "The magnetic orders were compared without spin–orbit coupling, which is strong on Ir, and can change which is lowest.", "r²SCAN can give a metal moments that are too large, or that the real one lacks, and can choose the wrong order."], "caution": "Some of these results are doubtful; see the notes after them.", "values": {"formation_energy_eV_per_atom": -1.913, "energy_above_hull_meV_per_atom": 2, "cohesive_energy_eV_per_atom": 5.17, "band_gap_eV": 0.0, "states_at_fermi_level_per_eV_per_atom": 0.51, "unenhanced_sommerfeld_coefficient_mJ_per_K2_per_mol_of_atoms": 1.21, "density_g_per_cm3": 8.26, "volume_Å3_per_atom": 13.91, "magnetic_order": "antiferromagnetic", "kind_of_order_is_decided_in_this_method": true, "net_moment_μB_per_formula_unit": 0.0, "formation_energy_with_spin_orbit_eV_per_atom": -1.927, "band_gap_with_spin_orbit_eV": 0.0, "states_at_fermi_level_with_spin_orbit_per_eV_per_atom": 0.55, "dimensions_of_bonding": 3, "is_polar": false, "nearest_neighbours_Å": {"Ir–O": 1.94, "Zn–O": 2.09, "Ba–O": 2.89}, "neighbours": {"Ba1": "12 O (6 at 2.89, 3 at 2.93 and 3 at 3.08 Å) [BaO₁₂ anticuboctahedron]", "Ba2": "12 O (6 at 2.89, 3 at 2.91 and 3 at 2.92 Å) [BaO₁₂ cuboctahedron]", "Zn": "6 O at 2.09 Å [ZnO₆ octahedron]", "Ir1": "6 O at 2.02 Å and 2 Ir at 2.56 Å [IrO₆ octahedron, angles 85 to 95°]", "Ir2": "6 O (3 at 1.94 and 3 at 2.03 Å) and 1 Ir at 2.56 Å [IrO₆ octahedron, angles 84 to 93°]", "O1": "2 Ir at 2.02 and 2.03 Å (78° apart) and 4 Ba (2 at 2.89, 1 at 2.92 and 1 at 3.08 Å)", "O2": "1 Ir at 1.94 Å, 1 Zn at 2.09 Å (Ir–O–Zn 178°) and 4 Ba (2 at 2.89, 1 at 2.91 and 1 at 2.93 Å)"}, "shortest_distances_of_other_pairs_Å": {"Ba–Ir": 3.48, "Ba–Zn": 3.55}, "lowest_mixture_of_other_formulas": [{"formula": "BaIrO3", "space_group": "Pnma", "share_of_atoms": 0.5, "formation_energy_eV_per_atom": -1.826, "structure_is_from": "our own calculations"}, {"formula": "Ba2ZnIrO6", "space_group": "Fm-3m", "share_of_atoms": 0.5, "formation_energy_eV_per_atom": -2.004, "structure_is_from": "Alexandria"}], "energy_above_that_mixture_meV_per_atom": 2}, "structure": {"cell": {"a": 5.776, "c": 28.892}, "sites": [["Ba", "6c", 0, 0, 0.1235], ["Ba", "6c", 0, 0, 0.291], ["Zn", "3a", 0, 0, 0], ["Ir", "3b", 0, 0, 0.5], ["Ir", "6c", 0, 0, 0.4114], ["O", "18h", 0.1568, 0.8432, 0.456], ["O", "18h", 0.1619, 0.8381, 0.6254]], "relaxed_in": "r²SCAN", "before_relaxation": {"source": "a guess, made by putting other elements into another crystal's structure, and relaxing or resizing it with learned potentials", "space_group": "R-3m", "cell": {"a": 5.772, "c": 28.859}, "sites": [["Ba", "6c", 0, 0, 0.1234], ["Ba", "6c", 0, 0, 0.292], ["Zn", "3a", 0, 0, 0], ["Ir", "3b", 0, 0, 0.5], ["Ir", "6c", 0, 0, 0.4123], ["O", "18h", 0.1578, 0.8422, 0.4566], ["O", "18h", 0.162, 0.838, 0.625]]}}, "notes_on_the_results": {"notes": ["The values with spin–orbit coupling rest on a further run, with no atom moved and the spins started along c. All the others leave it out. In our tests on six compounds, our DFT code and VASP differed by 0.01 eV per atom on average in the coupling's effect on the formation energy. The states vary steeply with energy near the Fermi level, so their average can be far from the density at that level itself.", "Through its 12 O, Ba1 shares faces with 7 Ba, 1 Zn and 6 Ir, and corners with 9 Ba and 3 Ir. Through its 12 O, Ba2 shares faces with 7 Ba, 3 Zn and 4 Ir, and corners with 9 Ba and 3 Ir. Through its 6 O, Zn shares faces with 8 Ba, and corners with 6 Ir. Through its 6 O, Ir1 shares faces with 6 Ba and 2 Ir, and corners with 6 Ba. Through its 6 O, Ir2 shares faces with 7 Ba and 1 Ir, and corners with 3 Ba and 3 Zn.", "The BaIrO₃ in the mixture lies 11 meV per atom below a measured form, which is in space group C2/m (COD 4124001).", "The relaxed crystal is itself among the listed phases, one built by analogy with a form of Ba₄NdIr₃O₁₂.", "The Ir ions lie on a symmetry axis and, by a rough count from the net moment, may have their d level partly filled. Uniform strains that split it led to no clearly lower state, but no run started from a Jahn–Teller distortion that alternates from ion to ion. So r²SCAN could have missed a gap that needs such a distortion, or an order of the orbitals or charges.", "With spin–orbit coupling, Ir's spin density can point many ways within each atom, and r²SCAN has no unique form for that. The run with it takes the locally collinear form, which follows the spin's direction at each point. The gap and Ir's spin can depend strongly on that choice, and on the code. The projected form, which is our DFT code's default and takes only the spin along one axis, tends to give narrower gaps, and the multicollinear form wider ones. None is known to be the most accurate. We haven't tested this form's energies or densities of states against another code."]}, "run_times": {"relaxation_and_ground_state": ["The learned potential PET-MAD, first guess at the structure, which DFT may not use (20 atoms): 13 s on 4 vCPUs (AMD EPYC).", "Our DFT code, r²SCAN single point, 7 runs (20 atoms): from 12 s (108 k-points, light settings) to 33 s (108 k-points, spin-polarised, light settings) on 4 vCPUs (AMD EPYC), summing to 2.4 min.", "Our DFT code, r²SCAN single point, 15 runs (spin-polarised): from 5 s (20 atoms, 64 k-points, light settings) to 35 s (40 atoms, 64 k-points, light settings) on 16 vCPUs (AMD EPYC), summing to 4.2 min.", "Our DFT code, r²SCAN relaxation, 2 runs (20 atoms, 196 k-points, spin-polarised, 5 steps): 21 to 36 s each on 16 vCPUs (AMD EPYC).", "Our DFT code, r²SCAN single point with band energies (20 atoms, 392 k-points, bands at 98 k-points, spin-polarised): 61 s on 16 vCPUs (AMD EPYC).", "Our DFT code, r²SCAN single point (20 atoms, 64 k-points, with the density of states on a finer mesh, spin-polarised): 43 s on 16 vCPUs (Intel Xeon).", "Our DFT code, r²SCAN+SOC single point (20 atoms, 64 k-points, with the density of states on a finer mesh): 6.0 min on 16 vCPUs (Intel Xeon).", "Together these used 3.6 vCPU-hours."]}}